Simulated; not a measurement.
{"property": "XPS core-level shifts at a defect", "host": "rutile SnO₂", "formula": "SnO2", "space_group": "P4_2/mnm", "defect": "In on a site of Sn next to Nb on a site of Sn", "symbol": "In_Sn–Nb_Sn(0)", "charge": 0, "series": ["Core-level shifts of In in rutile SnO₂", "Core-level shifts of Nb in rutile SnO₂", "Core-level shifts of the host's atoms around a guest on a site of Sn next to Nb on a site of Sn in rutile SnO₂"], "method": "Every value is calculated by DFT, and not measured, in the plane-wave PAW program VASP 6.6.1. The cell has 120 sites, on a lattice from r²SCAN in our DFT code, with one mean-value k-point, a cutoff of 410 eV and the PAW files In_d, Nb_sv, O and Sn_d. The start is the lowest state of this charge in an earlier search of many sites, shapes and spins, in r²SCAN and HSE06. Its relaxation is in the meta-GGA r²SCAN, as a closed shell. That state's bonds, charges and core levels are used to choose at most three atoms, within 5.5 Å of the defect. On that structure, r²SCAN, the screened hybrid HSE06 and the GGA PBEsol give each one's binding energy as the difference of two total energies (ΔSCF), without and with a whole core hole. Its electron leaves the cell, the valence electrons relax, and the atoms and the other core electrons are held. The hole has no spin, and there is no spin–orbit coupling. Such an energy holds a constant of the PAW file, so only its shift is given, from a reference in the same supercell. Our own code aligns each cell with the perfect one by its far atoms' core levels, and takes out the potential of a charged defect's images, as Kumagai and Oba's point charges (Phys. Rev. B 89, 195205) in the crystal's calculated static permittivity. Bader charges are from critic2, with the smooth valence density summed in the whole density's basins, so they can differ from all-electron ones. The warm-ups start from neutral atoms' density, which in a charged cell draws a harmless warning from VASP's mixer (BRMIX).", "definitions": "A positive shift is to a higher binding energy. It's that between two peaks of one sample, with one Fermi level, in the limit of few defects. A defect that moves the Fermi level also moves all the peaks together, which isn't counted. A charged defect's own potential is counted, with no screening by free carriers or by a nearby defect of the other sign. The initial-state part is from the Kohn–Sham core level in the ground state, and the screening part is the rest, which is negative where the electrons screen the hole better than at the reference. The final state is the one that an SCF with a closed shell reached, and there are no satellites, widths or intensities. Few atoms lie beside a dilute defect, so a shift doesn't show that its peak could be seen. A small v is a vacancy.", "lab_check": "This method missed its lab check, whose mark was a mean miss of 25%. On 36 shifts of a host's atom with one or two known bonds changed, r²SCAN's mean miss was 0.63 eV, or 56% of the measured shifts' mean size (59% in HSE06 and 52% in PBEsol). Of the 34 that were measured at 0.3 eV or more, it gave 33 the right sign and 1 almost no shift, but it gave the smaller shift of Si–H in silicon the wrong sign. All are lines of O, C, Si, Ge or As, so no metal's line was checked, and none was measured at a lone defect in a bulk crystal. They are of the same bond at a surface, at an interface or in a film, where its strain, screening and charge differ. Our shift was too large in 13 of the 14 where our defect was charged (mostly O–H), and too small in 15 of the 22 where it was neutral. On 6 shifts between two forms of a guest, mostly in heavily doped or implanted samples, r²SCAN's mean miss was 2.55 eV (89%), with every sign right. Most of that miss is from two shifts in SiO₂ between forms of opposite charge, which it made about 2.5 times too large.", "known_error": "In our tests in r²SCAN, a cell about twice as large moved 35 shifts at 16 charged defects by a mean 0.02 eV (1.5% of their mean size) and at most 0.08, and 12 shifts at 6 neutral ones by a mean 0.04 eV (6%) and at most 0.15, at a deep defect in silicon. A cutoff of 600 eV with harder PAW files for the light elements moved 20 shifts by a mean 0.01 eV (0.7%). Like atoms' core levels in the perfect cells differ by up to 0.04 eV, and mostly by under 0.01, so a shift of under 0.1 eV means little. Searching 61 defects again, with three times the random moves, found a lower state at 7 of their 183 stable charges (4%).", "lines": [{"line": "In 3d", "atom": "In1", "which": "the defect's own In", "neighbours_in_r²SCAN": "6 O at 2.10 to 2.25 Å", "Bader_charge_in_r²SCAN_e": 2.01, "against": "the line of In_Sn(-1) in the same crystal", "shift_eV": {"r²SCAN": 0.79, "HSE06": 0.79, "PBEsol": 0.74}, "agreement_between_methods": "The three methods agree on the sign. They span 0.05 eV, or 6% of their mean size.", "parts_in_r²SCAN_eV": {"initial_state": 0.82, "screening": -0.03}, "alignment_and_images_included_in_r²SCAN_eV": 0.3, "reference_sites_in_r²SCAN": [{"neighbours": "6 O at 2.12 to 2.15 Å", "Bader_charge_e": 2.01}]}, {"line": "Nb 3d", "atom": "Nb2", "which": "the defect's own Nb", "neighbours_in_r²SCAN": "6 O at 1.91 to 2.05 Å", "Bader_charge_in_r²SCAN_e": 2.87, "against": "the line of Nb_Sn(+1) in the same crystal", "note": "With the hole in the reference the lowest empty level lies only 0.15 eV in PBEsol above the highest filled one, at this k-point. So some charge may have fallen towards that hole, or another final state may lie close by, and this shift is less sure.", "shift_eV": {"r²SCAN": -0.59, "HSE06": -0.62, "PBEsol": -0.56}, "agreement_between_methods": "The three methods agree on the sign. They span 0.06 eV, or 10% of their mean size.", "parts_in_r²SCAN_eV": {"initial_state": -0.65, "screening": 0.06}, "alignment_and_images_included_in_r²SCAN_eV": -0.32, "reference_sites_in_r²SCAN": [{"neighbours": "6 O at 1.99 to 2.01 Å", "Bader_charge_e": 2.89}]}, {"line": "O 1s", "atom": "O3", "which": "the O whose bonds the defect changes most, or one of several such, which is on or near a site of its own, 1.9 Å from the nearest part of the defect", "neighbours_in_r²SCAN": "1 Nb at 1.91 Å, 1 Sn at 2.08 Å and 1 In at 2.25 Å", "Bader_charge_in_r²SCAN_e": -1.21, "against": "the line of O in the perfect crystal", "shift_eV": {"r²SCAN": -0.02, "HSE06": 0.01, "PBEsol": -0.01}, "agreement_between_methods": "The three methods agree that it's within 0.1 eV of zero. They span 0.03 eV.", "parts_in_r²SCAN_eV": {"initial_state": 0.25, "screening": -0.27}, "alignment_and_images_included_in_r²SCAN_eV": -0.03, "reference_sites_in_r²SCAN": [{"neighbours": "3 Sn at 2.06 to 2.07 Å", "Bader_charge_e": -1.29}]}], "structure_in_r²SCAN": {"shape": "One In lies on a 6-fold site of Sn, with 6 O at 2.10 to 2.25 Å. One Nb lies on a 6-fold site of Sn, with 6 O at 1.91 to 2.05 Å. Those two atoms are 3.18 Å apart.", "largest_force_eV_per_Å": 0.02, "triplet_above_the_closed_shell_at_this_structure_and_k_point_eV": 2.71, "nearest_and_most_shifted_atoms": {"columns": "atom, x, y and z (Å from the defect's middle), Bader charge (e), and initial-state shift (eV; In 3d, Nb 3d, O 1s and Sn 3d) from its own site in the perfect crystal, or for one of the defect's own atoms from its reference", "rows": ["In1 0.000 0.000 -1.589 +2.01 +0.82", "Nb2 0.000 0.000 1.590 +2.87 -0.65", "O3 -0.944 0.944 0.218 -1.21 +0.25", "O4 0.945 -0.944 0.219 -1.21 +0.25", "O5 1.430 1.431 1.643 -1.26 +0.17", "O6 -1.430 -1.431 1.643 -1.26 +0.17", "O7 -0.909 0.908 3.187 -1.27 +0.13", "O8 0.909 -0.907 3.187 -1.27 +0.13", "O9 -1.481 -1.483 -1.536 -1.27 -0.24", "O10 1.481 1.484 -1.536 -1.27 -0.24", "O11 0.948 -0.948 -3.239 -1.29 -0.49", "O12 -0.948 0.948 -3.239 -1.29 -0.49", "Sn13 0.000 0.000 -4.770 +2.58 -0.25", "Sn14 0.000 0.000 4.832 +2.57 +0.11", "O15 3.284 -1.443 -1.548 -1.29 +0.03", "O16 1.442 -3.284 -1.548 -1.29 +0.03"]}, "references": {"In_Sn(-1)": "One In lies on a 6-fold site of Sn, with 6 O at 2.12 to 2.15 Å.", "Nb_Sn(+1)": "One Nb lies on a 6-fold site of Sn, with 6 O at 1.99 to 2.01 Å."}, "primitive_cell_Å": ["0.0000 0.0000 3.2007", "4.7596 0.0000 0.0000", "0.0000 4.7596 0.0000"], "supercell_matrix": [[-2, 2, -1], [2, -1, -2], [-2, -2, 1]], "nearest_image_Å": 12.4}, "run_times": ["r²SCAN relaxation in VASP, with core levels and a triplet's single point, 3 runs (120 atoms): 381 to 571 s each on 16 vCPUs (AMD EPYC).", "r²SCAN relaxation of the perfect cell in VASP, with core levels (120 atoms): 275 s on 16 vCPUs (AMD EPYC).", "r²SCAN single point in VASP, and its Bader charges in critic2, 4 runs (120 atoms): 169 to 286 s each on 16 vCPUs (AMD EPYC).", "r²SCAN single points without a core hole and with each, in VASP, from a semilocal warm-up, 4 runs (120 atoms): 308 to 1,749 s each on 16 vCPUs (AMD EPYC).", "HSE06 single point without a core hole, in VASP, from a semilocal warm-up, 4 runs (120 atoms): 607 to 1,114 s each on 16 vCPUs (AMD EPYC).", "HSE06 single point with a core hole, in VASP, from a semilocal warm-up, 6 runs (120 atoms): 617 to 918 s each on 16 vCPUs (AMD EPYC, Intel Xeon).", "PBEsol single points without a core hole and with each, in VASP, from a semilocal warm-up, 4 runs (120 atoms): 259 to 937 s each on 16 vCPUs (AMD EPYC).", "PBEsol single point without a core hole, in VASP, from a semilocal warm-up (120 atoms): 95 s on 16 vCPUs (Intel Xeon)."]}